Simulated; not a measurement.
{"series": "Wet etching by peracetic acid, as an oxidant, with 3 further water molecules: Ge–GeH₃, with GeH₃ or OGeH₃ on the centre", "what_changes": "the number of OGeH₃ groups on the centre", "about": "These values are gathered from the members' own records, and the series may have further members that aren't given here. A pair of members is compared in the methods that have both. The methods disagree on it if two put it in opposite orders, each by more than any stated margin, and it's otherwise too close to tell if one is within that margin. Signs are counted likewise. A percentage is null where the mean size is within the margin. Agreement between methods doesn't show that they're right.", "quantities": [{"quantity": "the free-energy barrier at 25 °C, in kJ/mol, as the largest rise from the separate reactants, their complex or an intermediate", "methods_and_checks": ["Each cluster is a free molecule, whose name gives the bond that breaks after a dash, or as atoms 1 and 2 of its SMILES, and one step's rate isn't a film's etch rate. The functionals' values are def2-TZVPD single points by PySCF 2.15.1, in SMD water unless another continuum is named, on B3LYP-D4's structures, which a learned potential proposed, and with B3LYP-D4's vibrations. Any CCSD(T) is Psi4 1.11's DLPNO, with MP2's correction to the basis limit and ωB97M-V's solvation. The separate reactants are the cluster alone, and the etchant with its waters, each at 1 mol/L but for water, which is pure. Every method's barrier is along the path whose top is the lowest found by ωB97M-V, though it may start from a minimum beside that path, and every method's highest free energy is on that same path, which needn't be the lowest by the other methods. These calculations missed their check against measurements. ωB97M-V's barriers are 13 kJ/mol (17%) off on average for molecules in water, and order 49 of 53 clearly different pairs rightly, but its differences are about as far off as the measured ones are large. Against films' etch rates it's 27 kJ/mol (30%) off for Si, Ge and their compounds, and 44 (54%) too low for metals' oxides. It orders only 24 of 35 clear pairs of films rightly, and wrongly makes nitride faster than silica in dilute HF, and Ge slower than Si in H₂O₂.", "In our oxidations by peroxides, ωB97M-V is on average 14 kJ/mol (about 12% of the barrier) above CCSD(T) at 100 highest saddles whose O–O is over 1.7 Å, by up to 49, but on average level with it at 292 shorter ones. So a barrier with a long O–O is probably too high, and its choice between two mechanisms with unlike O–O lengths is unreliable.", "The products' complex is the lowest oxidised form that was found, which may lie further steps beyond the last saddle."], "members": [{"member": "Ge(GeH₃)₃–GeH₃", "note": "Oxidation in one step. Its record lists a doubt.", "ωB97M-V": 150.0, "PBE0-D3(BJ)": 130.0, "r²SCAN-D4": 94.1, "LC-ωPBE-D3(BJ)": 176.0, "ωB97M-V in C-PCM": 173.4}, {"member": "Ge(OGeH₃)(GeH₃)₂–GeH₃", "note": "Oxidation in several steps.", "ωB97M-V": 103.5, "PBE0-D3(BJ)": 93.1, "r²SCAN-D4": 83.7, "LC-ωPBE-D3(BJ)": 128.7, "ωB97M-V in C-PCM": 117.6}, {"member": "Ge(OGeH₃)₂(GeH₃)–GeH₃", "note": "Oxidation in several steps.", "ωB97M-V": 97.4, "PBE0-D3(BJ)": 87.3, "r²SCAN-D4": 58.6, "LC-ωPBE-D3(BJ)": 121.9, "ωB97M-V in C-PCM": 98.8}, {"member": "Ge(OGeH₃)₃–GeH₃", "note": "Oxidation in several steps. Its record lists a doubt.", "ωB97M-V": 105.7, "PBE0-D3(BJ)": 91.8, "r²SCAN-D4": 66.8, "LC-ωPBE-D3(BJ)": 127.4, "ωB97M-V in C-PCM": 119.4}], "agreement": {"margin": 4.0, "all methods": {"on_each_member's_sign": {"agree": 4, "disagree": 0}, "on_each_pair's_order": {"agree": 5, "disagree": 0, "too_close_to_tell": 1}}, "PBE0-D3(BJ) against ωB97M-V": {"on_each_member's_sign": {"agree": 4, "disagree": 0}, "on_each_pair's_order": {"agree": 5, "disagree": 0, "too_close_to_tell": 1}, "mean_difference": -13.6, "mean_absolute_difference_as_percent_of_the_mean_size": 11.9, "mean_absolute_difference_in_changes_between_members_as_percent_of_their_mean_size": 20.7}, "r²SCAN-D4 against ωB97M-V": {"on_each_member's_sign": {"agree": 4, "disagree": 0}, "on_each_pair's_order": {"agree": 5, "disagree": 0, "too_close_to_tell": 1}, "mean_difference": -38.4, "mean_absolute_difference_as_percent_of_the_mean_size": 33.6, "mean_absolute_difference_in_changes_between_members_as_percent_of_their_mean_size": 67.8}, "LC-ωPBE-D3(BJ) against ωB97M-V": {"on_each_member's_sign": {"agree": 4, "disagree": 0}, "on_each_pair's_order": {"agree": 5, "disagree": 0, "too_close_to_tell": 1}, "mean_difference": 24.3, "mean_absolute_difference_as_percent_of_the_mean_size": 21.3, "mean_absolute_difference_in_changes_between_members_as_percent_of_their_mean_size": 8.5}, "ωB97M-V in C-PCM against ωB97M-V": {"on_each_member's_sign": {"agree": 4, "disagree": 0}, "on_each_pair's_order": {"agree": 5, "disagree": 0, "too_close_to_tell": 1}, "mean_difference": 13.1, "mean_absolute_difference_as_percent_of_the_mean_size": 11.5, "mean_absolute_difference_in_changes_between_members_as_percent_of_their_mean_size": 41.5}}}, {"quantity": "the path's highest free energy above the separate reactants at 25 °C, in kJ/mol", "methods_and_checks": ["Each cluster is a free molecule, whose name gives the bond that breaks after a dash, or as atoms 1 and 2 of its SMILES, and one step's rate isn't a film's etch rate. The functionals' values are def2-TZVPD single points by PySCF 2.15.1, in SMD water unless another continuum is named, on B3LYP-D4's structures, which a learned potential proposed, and with B3LYP-D4's vibrations. Any CCSD(T) is Psi4 1.11's DLPNO, with MP2's correction to the basis limit and ωB97M-V's solvation. The separate reactants are the cluster alone, and the etchant with its waters, each at 1 mol/L but for water, which is pure. Every method's barrier is along the path whose top is the lowest found by ωB97M-V, though it may start from a minimum beside that path, and every method's highest free energy is on that same path, which needn't be the lowest by the other methods. These calculations missed their check against measurements. ωB97M-V's barriers are 13 kJ/mol (17%) off on average for molecules in water, and order 49 of 53 clearly different pairs rightly, but its differences are about as far off as the measured ones are large. Against films' etch rates it's 27 kJ/mol (30%) off for Si, Ge and their compounds, and 44 (54%) too low for metals' oxides. It orders only 24 of 35 clear pairs of films rightly, and wrongly makes nitride faster than silica in dilute HF, and Ge slower than Si in H₂O₂.", "In our oxidations by peroxides, ωB97M-V is on average 14 kJ/mol (about 12% of the barrier) above CCSD(T) at 100 highest saddles whose O–O is over 1.7 Å, by up to 49, but on average level with it at 292 shorter ones. So a barrier with a long O–O is probably too high, and its choice between two mechanisms with unlike O–O lengths is unreliable.", "The products' complex is the lowest oxidised form that was found, which may lie further steps beyond the last saddle."], "members": [{"member": "Ge(GeH₃)₃–GeH₃", "ωB97M-V": 150.0, "PBE0-D3(BJ)": 130.0, "r²SCAN-D4": 94.1, "LC-ωPBE-D3(BJ)": 176.0, "ωB97M-V in C-PCM": 173.4}, {"member": "Ge(OGeH₃)(GeH₃)₂–GeH₃", "ωB97M-V": 103.5, "PBE0-D3(BJ)": 93.1, "r²SCAN-D4": 83.7, "LC-ωPBE-D3(BJ)": 128.7, "ωB97M-V in C-PCM": 117.6}, {"member": "Ge(OGeH₃)₂(GeH₃)–GeH₃", "ωB97M-V": 97.4, "PBE0-D3(BJ)": 87.3, "r²SCAN-D4": 58.6, "LC-ωPBE-D3(BJ)": 121.9, "ωB97M-V in C-PCM": 98.8}, {"member": "Ge(OGeH₃)₃–GeH₃", "ωB97M-V": 105.7, "PBE0-D3(BJ)": 91.8, "r²SCAN-D4": 66.8, "LC-ωPBE-D3(BJ)": 127.4, "ωB97M-V in C-PCM": 119.4}], "agreement": {"margin": 4.0, "all methods": {"on_each_member's_sign": {"agree": 4, "disagree": 0}, "on_each_pair's_order": {"agree": 5, "disagree": 0, "too_close_to_tell": 1}}, "PBE0-D3(BJ) against ωB97M-V": {"on_each_member's_sign": {"agree": 4, "disagree": 0}, "on_each_pair's_order": {"agree": 5, "disagree": 0, "too_close_to_tell": 1}, "mean_difference": -13.6, "mean_absolute_difference_as_percent_of_the_mean_size": 11.9, "mean_absolute_difference_in_changes_between_members_as_percent_of_their_mean_size": 20.7}, "r²SCAN-D4 against ωB97M-V": {"on_each_member's_sign": {"agree": 4, "disagree": 0}, "on_each_pair's_order": {"agree": 5, "disagree": 0, "too_close_to_tell": 1}, "mean_difference": -38.4, "mean_absolute_difference_as_percent_of_the_mean_size": 33.6, "mean_absolute_difference_in_changes_between_members_as_percent_of_their_mean_size": 67.8}, "LC-ωPBE-D3(BJ) against ωB97M-V": {"on_each_member's_sign": {"agree": 4, "disagree": 0}, "on_each_pair's_order": {"agree": 5, "disagree": 0, "too_close_to_tell": 1}, "mean_difference": 24.3, "mean_absolute_difference_as_percent_of_the_mean_size": 21.3, "mean_absolute_difference_in_changes_between_members_as_percent_of_their_mean_size": 8.5}, "ωB97M-V in C-PCM against ωB97M-V": {"on_each_member's_sign": {"agree": 4, "disagree": 0}, "on_each_pair's_order": {"agree": 5, "disagree": 0, "too_close_to_tell": 1}, "mean_difference": 13.1, "mean_absolute_difference_as_percent_of_the_mean_size": 11.5, "mean_absolute_difference_in_changes_between_members_as_percent_of_their_mean_size": 41.5}}}, {"quantity": "the free energy of the whole reaction with the neutral reagent, between separate molecules with no explicit water at 25 °C, in kJ/mol", "methods_and_checks": ["Each cluster is a free molecule, whose name gives the bond that breaks after a dash, or as atoms 1 and 2 of its SMILES, and one step's rate isn't a film's etch rate. The functionals' values are def2-TZVPD single points by PySCF 2.15.1, in SMD water unless another continuum is named, on B3LYP-D4's structures, which a learned potential proposed, and with B3LYP-D4's vibrations. Any CCSD(T) is Psi4 1.11's DLPNO, with MP2's correction to the basis limit and ωB97M-V's solvation. The separate reactants are the cluster alone, and the etchant with its waters, each at 1 mol/L but for water, which is pure.", "Against eight measured equilibria, ωB97M-V's net reactions are 28 kJ/mol (109%) too favourable for the four in which HF replaces a borate's OH, and 6 (47%) off on average for the rest."], "members": [{"member": "Ge(GeH₃)₃–GeH₃", "ωB97M-V": -332.3, "PBE0-D3(BJ)": -313.3, "r²SCAN-D4": -316.9, "LC-ωPBE-D3(BJ)": -330.0, "ωB97M-V in C-PCM": -323.9}, {"member": "Ge(OGeH₃)(GeH₃)₂–GeH₃", "ωB97M-V": -369.2, "PBE0-D3(BJ)": -348.7, "r²SCAN-D4": -352.9, "LC-ωPBE-D3(BJ)": -367.7, "ωB97M-V in C-PCM": -363.2}, {"member": "Ge(OGeH₃)₂(GeH₃)–GeH₃", "ωB97M-V": -382.6, "PBE0-D3(BJ)": -361.9, "r²SCAN-D4": -365.3, "LC-ωPBE-D3(BJ)": -382.2, "ωB97M-V in C-PCM": -380.3}, {"member": "Ge(OGeH₃)₃–GeH₃", "ωB97M-V": -371.0, "PBE0-D3(BJ)": -353.3, "r²SCAN-D4": -356.5, "LC-ωPBE-D3(BJ)": -372.6, "ωB97M-V in C-PCM": -368.2}], "agreement": {"margin": 4.0, "all methods": {"on_each_member's_sign": {"agree": 4, "disagree": 0}, "on_each_pair's_order": {"agree": 5, "disagree": 0, "too_close_to_tell": 1}}, "PBE0-D3(BJ) against ωB97M-V": {"on_each_member's_sign": {"agree": 4, "disagree": 0}, "on_each_pair's_order": {"agree": 5, "disagree": 0, "too_close_to_tell": 1}, "mean_difference": 19.5, "mean_absolute_difference_as_percent_of_the_mean_size": 5.4, "mean_absolute_difference_in_changes_between_members_as_percent_of_their_mean_size": 6.9}, "r²SCAN-D4 against ωB97M-V": {"on_each_member's_sign": {"agree": 4, "disagree": 0}, "on_each_pair's_order": {"agree": 5, "disagree": 0, "too_close_to_tell": 1}, "mean_difference": 15.9, "mean_absolute_difference_as_percent_of_the_mean_size": 4.4, "mean_absolute_difference_in_changes_between_members_as_percent_of_their_mean_size": 6.1}, "LC-ωPBE-D3(BJ) against ωB97M-V": {"on_each_member's_sign": {"agree": 4, "disagree": 0}, "on_each_pair's_order": {"agree": 5, "disagree": 0, "too_close_to_tell": 1}, "mean_difference": 0.65, "mean_absolute_difference_as_percent_of_the_mean_size": 0.4, "mean_absolute_difference_in_changes_between_members_as_percent_of_their_mean_size": 8.4}, "ωB97M-V in C-PCM against ωB97M-V": {"on_each_member's_sign": {"agree": 4, "disagree": 0}, "on_each_pair's_order": {"agree": 5, "disagree": 0, "too_close_to_tell": 1}, "mean_difference": 4.88, "mean_absolute_difference_as_percent_of_the_mean_size": 1.3, "mean_absolute_difference_in_changes_between_members_as_percent_of_their_mean_size": 14.1}}}]}